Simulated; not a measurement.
{"material": "Two layers of InSe, parallel, under a vertical pressure of 2 GPa", "series": ["Two layers of InSe, parallel: the vertical pressure changes"], "method": "Plane-wave PAW DFT in VASP, with static nuclei and a dipole correction, for a free-standing stack. It's relaxed in r²SCAN+rVV10 at 380 eV and 9×9 k-points, and again in each of rev-vdW-DF2, optB86b-vdW and LDA, on that method's own lattice. The lattice is the lone layer's. HSE06-D3(BJ) gives single points on the r²SCAN+rVV10 structures, at 350 eV and 6×6 k-points. Levels are generalised Kohn–Sham ones, on the mesh and the lines of symmetry, or for HSE06 on its mesh and at the main method's edges and valleys. Spin–orbit coupling is left out unless it's named, and starts with spin were tried in r²SCAN+rVV10. Each layer's type of structure is assumed, and it may never have been made in that form. The whole upper layer is shifted along the cell's long diagonal, and at each shift only its mean place in the plane is held. Each stacking keeps its symmetry, which in the hollows is threefold. Barriers and stresses are read from a Fourier series through those energies and slopes. The pressure is a constant force on the outermost atoms, whose work the energies include. Real bilayers switch by moving their walls, so the barrier gives no coercive field. The FFT grids are set by hand, so that compared runs share them, and VASP warns wherever one is under its accurate size.", "definitions": "In the eclipsed stacking the facing anions lie over each other, and the hollow ones are a third and two thirds of the cell's long diagonal from it. A stacking's letters are its planes' sites from the bottom, with capitals for the anions and a space between layers. Two layers are parallel if the sites run the same way from the first plane of each to its second. The binding energy is against the layers alone on the same lattice, per area of one interface, and a spacing is between the facing planes of atoms. The potential's step is the electrostatic potential in the vacuum above less that below, and so is positive where the dipole points up. An electron's vacuum level is that much higher below than above. The polarisation is the dipole per area, which is ε₀ times the step. The moved electrons are those that cross the middle of a gap as the layers are put together.", "known_errors": ["Against measurements, r²SCAN+rVV10's mean absolute error, as a share of their mean, is 16% for the steps of BN's and four dichalcogenides' parallel stacks of 2 to 6 layers (chiefly Wang et al., arXiv:2108.07659, and Cao et al., arXiv:2407.20303; 14 values, mostly too low; 18% in changes between like cases, with 13 of 16 the right way; mark met); 2.8% for a BN bilayer's steps up to 1.7 GPa (arXiv:2609.30491; 5 values, mostly too high; 13% in changes between like cases, with 10 of 10 the right way; mark met); 6% for the splittings at K between the layers of WSe₂ (2 values; 36% in changes between like cases, with 1 of 1 the right way; mark met); 7% for bilayers' shear modes (10 values, mostly too low; 29% in changes between like cases, with 4 of 4 the right way; mark met); 6% for their breathing modes (7 values, mostly too low; 48% in changes between like cases, with 5 of 5 the right way; mark met); 51% for a shear wall's width in WS₂ (Weston et al., arXiv:1911.12664, who don't define it; 1 value, too high; mark missed); 0.3% for hexagonal layers' lattice constants, against their bulk crystals' (11 values, mostly too high; 2.2% in changes between like cases, with 53 of 53 the right way; mark met); 1.6% for the distances between layers' middles, against their bulk crystals' (13 values, mostly too high; 3.4% in changes between like cases, with 67 of 67 the right way; mark met). The marks are our own, and were set beforehand.", "Barriers and binding energies weren't checked against measurements. In an early sample of these bilayers, the bridge's energy differs from the RPA's by 6% (40 cases, and 30% at worst) in r²SCAN+rVV10, and by 77% (40 cases, mostly above, and 124% at worst) in HSE06-D3(BJ). Neither the RPA nor HSE06-D3(BJ) has its own spacings, on which that energy depends steeply.", "The LDA has no long-range dispersion. Its binding energies in an early sample of bilayers differ from r²SCAN+rVV10's by 34% (144 cases, mostly below, and 50% at worst).", "In an early sample, Quantum ESPRESSO differs from VASP by 7% (47 cases, mostly below, and at worst −9.9 against +1.9 mV) in the step, and 11% (56 cases, mostly below, and 18% at worst) in the bridge's energy. Each such percentage is the sum of the differences' sizes over the sum of the values'. A later case can differ by more than the sample's worst.", "A Janus layer's own step differs between the codes through Quantum ESPRESSO's potentials, which were made for PBE. In one MoSSe layer its step is 11% under VASP's with PseudoDojo's and 5% over with SG15's, while harder potentials move VASP's by under 2%.", "Band edges and gaps weren't checked against measurements. These methods' gaps, HSE06's included, are usually under a free layer's quasiparticle gap."], "layers_from_the_bottom": [{"layer": "InSe", "structure": "of GaSe's type", "r²SCAN+rVV10": {"own_lattice_constant_A": 4.005, "strain_percent": 0.0, "size_of_its_own_step_V": 0.0}}], "symmetry": "The two hollow stackings are each other's mirror images, with the same energy and opposite dipoles. So only the first is listed, and the bridge and the eclipsed stacking have no vertical dipole.", "lattice_constant_A": {"r²SCAN+rVV10": 4.005, "rev-vdW-DF2": 4.035, "optB86b-vdW": 4.022, "LDA": 3.951}, "stackings": {"first hollow": {"sites": "AbbA BccB", "spacing_A": {"r²SCAN+rVV10": 2.825, "rev-vdW-DF2": 2.718, "optB86b-vdW": 2.722, "LDA": 2.624}, "potential's_step_mV": {"r²SCAN+rVV10": -5.3, "rev-vdW-DF2": -13.5, "optB86b-vdW": -14.8, "LDA": -21.2, "HSE06-D3(BJ)": -2.2}, "upward_force_left_on_the_upper_layer_eV_per_A_per_cell": {"HSE06-D3(BJ)": -0.13}, "electrons_moved_up_1e12_per_cm2": {"r²SCAN+rVV10": [0.66]}, "rise_of_the_mean_potential_at_the_atoms_between_the_layers_mV": {"r²SCAN+rVV10": -5.7, "rev-vdW-DF2": -14.4, "rev-vdW-DF2 with spin–orbit coupling": -14.5, "optB86b-vdW": -15.4, "LDA": -23.2, "HSE06": -2.1}, "shear_mode_of_rigid_layers_per_cm": {"r²SCAN+rVV10": 18.6, "rev-vdW-DF2": 19.2, "optB86b-vdW": 19.2, "LDA": 20.5}, "breathing_mode_of_rigid_layers_per_cm": {"r²SCAN+rVV10": 33.5, "rev-vdW-DF2": 34.0, "optB86b-vdW": 34.0, "LDA": 35.7}, "gap_eV": {"r²SCAN+rVV10": 1.4, "rev-vdW-DF2": 0.839, "rev-vdW-DF2 with spin–orbit coupling": 0.82, "optB86b-vdW": 0.913, "LDA": 0.96, "HSE06": 1.733}, "valence_and_conduction_edges_against_the_vacuum_above_eV": {"r²SCAN+rVV10": [-5.807, -4.407], "rev-vdW-DF2": [-5.731, -4.892], "rev-vdW-DF2 with spin–orbit coupling": [-5.704, -4.884], "optB86b-vdW": [-5.705, -4.792], "LDA": [-5.683, -4.723], "HSE06": [-6.015, -4.282]}, "their_places": {"r²SCAN+rVV10": ["0.19 of the way from Γ to K, with 50% and 50% on the layers from the bottom", "Γ, with 47% and 53% on the layers from the bottom"], "rev-vdW-DF2 with spin–orbit coupling": ["0.19 of the way from Γ to K, with 51% and 49% on the layers from the bottom", "Γ, with 46% and 54% on the layers from the bottom"], "HSE06": ["0.19 of the way from Γ to K, with 51% and 49% on the layers from the bottom", "Γ, with 47% and 53% on the layers from the bottom"]}}, "bridge": {"sites": "midway between the hollows", "energy_over_the_first_hollow_meV_per_cell": {"r²SCAN+rVV10": 41.56, "LDA": 46.13, "HSE06-D3(BJ)": 52.23}, "spacing_A": {"r²SCAN+rVV10": 2.948, "LDA": 2.762}, "upward_force_left_on_the_upper_layer_eV_per_A_per_cell": {"HSE06-D3(BJ)": -0.121}}, "eclipsed": {"sites": "AbbA AbbA", "energy_over_the_first_hollow_meV_per_cell": {"r²SCAN+rVV10": 211.77, "optB86b-vdW": 222.27, "LDA": 215.04, "HSE06-D3(BJ)": 265.89}, "spacing_A": {"r²SCAN+rVV10": 3.532, "rev-vdW-DF2": 3.456, "optB86b-vdW": 3.454, "LDA": 3.396}, "upward_force_left_on_the_upper_layer_eV_per_A_per_cell": {"HSE06-D3(BJ)": -0.111}}}, "sliding_between_the_hollows": {"change_in_the_step_from_the_first_to_the_second_mV": {"r²SCAN+rVV10": 10.6, "rev-vdW-DF2": 26.9, "optB86b-vdW": 29.6, "LDA": 42.4, "HSE06-D3(BJ)": 4.5}, "half_the_change_in_polarisation_pC_per_m": {"r²SCAN+rVV10": 0.047, "rev-vdW-DF2": 0.119, "optB86b-vdW": 0.131, "LDA": 0.188, "HSE06-D3(BJ)": 0.02}, "methods_agree_on_that_change's_sign": "yes", "barrier_from_the_lower_hollow_meV_per_cell": {"r²SCAN+rVV10": 41.56, "LDA": 46.13}, "barrier_from_the_lower_hollow_meV_per_A2": {"r²SCAN+rVV10": 2.992, "LDA": 3.412}, "largest_shear_stress_out_of_the_lower_hollow_MPa": {"r²SCAN+rVV10": 646.0, "optB86b-vdW": 675.0, "LDA": 750.0}}, "lone_wall_between_opposite_domains": {"model": "These are worked out from each method's sliding curve and the layer's stiffness, by the continuum Frenkel–Kontorova model of two flat sheets that share the strain, and not from a cell with a wall in it. A shear wall runs along the slip, and a tensile one across it. The width is the slip over its steepest gradient.", "layer's_C11_and_C12_N_per_m": {"r²SCAN+rVV10": [59.9, 17.5], "rev-vdW-DF2": [51.9, 13.9], "optB86b-vdW": [52.7, 14.4], "LDA": [57.5, 16.5]}, "shear_wall's_energy_eV_per_nm": {"r²SCAN+rVV10": 0.955, "rev-vdW-DF2": 0.93, "optB86b-vdW": 0.932, "LDA": 0.994}, "shear_wall's_width_nm": {"r²SCAN+rVV10": 2.43, "rev-vdW-DF2": 2.27, "optB86b-vdW": 2.27, "LDA": 2.21}, "tensile_wall's_energy_eV_per_nm": {"r²SCAN+rVV10": 1.606, "rev-vdW-DF2": 1.536, "optB86b-vdW": 1.546, "LDA": 1.664}, "tensile_wall's_width_nm": {"r²SCAN+rVV10": 4.09, "rev-vdW-DF2": 3.76, "optB86b-vdW": 3.77, "LDA": 3.7}}, "r²SCAN+rVV10_along_the_long_diagonal": {"shift_from_the_eclipsed_stacking_A": [0.0, 1.156, 2.312, 2.89, 3.469], "energy_meV_per_cell": [211.77, 123.77, 0.0, 22.61, 41.56], "spacing_A": [3.532, 3.188, 2.825, 2.889, 2.948], "potential's_step_mV": [0.0, 1.4, -5.3, -2.2, 0.0]}, "r²SCAN+rVV10_structure_in_the_first_hollow": {"cell_A": [[3.4685, -2.0026, 0.0], [3.4685, 2.0026, 0.0], [0.0, 0.0, 28.0]], "fractional_positions": {"Se": "0.0000 0.0000 0.2611; 0.0000 0.0000 0.4496; 0.3333 0.3333 0.5505; 0.3333 0.3333 0.7388", "In": "0.3333 0.3333 0.3060; 0.3333 0.3333 0.4046; 0.6667 0.6667 0.5954; 0.6667 0.6667 0.6940"}}, "run_times": ["r²SCAN+rVV10 relaxation in VASP, 5 runs (4 to 8 atoms): 88 to 1,190 s each on 8 vCPUs (AMD EPYC, Intel Xeon).", "r²SCAN+rVV10 relaxation in VASP, 6 runs (4 to 8 atoms): 197 to 2,011 s each on 16 vCPUs (AMD EPYC, Intel Xeon).", "r²SCAN+rVV10 single point and bands in VASP (8 atoms): 254 s on 16 vCPUs (Intel Xeon).", "r²SCAN+rVV10 single points in VASP (8 atoms): 812 s on 8 vCPUs (AMD EPYC).", "rev-vdW-DF2 relaxation in VASP, 9 runs (4 to 8 atoms): 66 to 835 s each on 8 vCPUs (AMD EPYC).", "rev-vdW-DF2 single point and bands in VASP (8 atoms): 137 s on 16 vCPUs (AMD EPYC).", "rev-vdW-DF2 single point and bands with spin–orbit coupling in VASP (8 atoms): 368 s on 32 vCPUs (Intel Xeon).", "rev-vdW-DF2 single points in VASP (8 atoms): 353 s on 8 vCPUs (AMD EPYC).", "optB86b-vdW relaxation in VASP, 9 runs (4 to 8 atoms): 85 to 723 s each on 8 vCPUs (AMD EPYC).", "optB86b-vdW single point and bands in VASP (8 atoms): 111 s on 16 vCPUs (AMD EPYC).", "optB86b-vdW single points in VASP (8 atoms): 371 s on 8 vCPUs (AMD EPYC).", "LDA relaxation in VASP, 9 runs (4 to 8 atoms): 34 to 811 s each on 8 vCPUs (AMD EPYC).", "LDA single point and bands in VASP (8 atoms): 127 s on 16 vCPUs (AMD EPYC).", "LDA single points in VASP (8 atoms): 326 s on 8 vCPUs (AMD EPYC).", "HSE06-D3(BJ) single point in VASP, 3 runs (8 atoms): 539 to 1,186 s each on 32 vCPUs (AMD EPYC, Intel Xeon).", "r²SCAN+rVV10 single points with spin in VASP (8 atoms): 703 s on 8 vCPUs (AMD EPYC).", "r²SCAN+rVV10 single points of the layers, together and alone, in VASP (8 atoms): 378 s on 8 vCPUs (AMD EPYC)."]}